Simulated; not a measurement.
{"formula": "Cs3NpO4(OH)2·3H2O", "space_group": "C2/c", "property": "surface energy and band edges", "of": {"face": "(1 1 1)", "termination": "H (out of OH), with O (out of OH) at 0.77 Å, H (out of OH) at 1.05 Å, CsH at 1.29 Å, H at 1.57 Å, O (out of OH) at 1.88 Å and OH at 2.01 Å beneath it as cut"}, "method": {"name": "r²SCAN on a slab, with HSE06 for the band edges that are marked so", "program": "dft", "known_error": "In our tests on ten faces, ionisation energies were on average 0.4 eV off in HSE06 and 0.8 in r²SCAN, and up to 1.1 and 1.7 too low (MgO), and seven faces' affinities 0.3 and 0.4 eV off on average, and up to 0.9 and 1.2; the surface energy is untested."}, "notes": ["The band edges are the crystal's own, and leave out the face's states in the gap.", "The cut isn't flat, but goes round some atoms.", "The slab is bare and stoichiometric. A learned potential (PET-OMat) chose its cut and starting positions, from which r²SCAN relaxed it, with its middle held. A reconstruction may have been missed.", "The remaining notes are on the crystal's structure and ground state.", "Where empty 5f levels set the gap, that in r²SCAN can be far narrower than a hybrid functional's, and we haven't tested it against measurement.", "With spin–orbit coupling a gap in r²SCAN is usually too narrow, so it needn't be nearer the real one than the gap without."], "values": {"surface_energy_J_per_m2": 0.27, "ionisation_energy_eV": 4.92, "electron_affinity_eV": 2.99, "ionisation_energy_hse06_eV": 5.83, "electron_affinity_hse06_eV": 2.0, "gap_at_face_eV": 1.61, "filled_surface_states_above_valence_top_eV": 0.15, "empty_surface_states_below_conduction_bottom_eV": 0.17, "tensile_surface_stress_averaged_over_directions_N_per_m": 0.4, "outer_atoms_move_out_from_slab_middle_A": {"H": -0.52}}, "structure": {"cell": {"a": 12.582, "b": 11.5, "c": 8.035, "beta": 92.24}, "sites": [["Cs", "4e", 0, 0.0633, 0.25], ["Cs", "8f", 0.1993, 0.4089, 0.4539], ["Np", "4c", 0.25, 0.25, 0], ["O", "4e", 0, 0.5193, 0.25], ["O", "8f", 0.0715, 0.1839, 0.5817], ["O", "8f", 0.0784, 0.3436, 0.9929], ["O", "8f", 0.186, 0.1238, 0.8817], ["O", "8f", 0.2215, 0.1797, 0.2037], ["H", "8f", 0.0139, 0.2424, 0.5647], ["H", "8f", 0.0303, 0.4275, 0.838], ["H", "8f", 0.0592, 0.385, 0.0921], ["H", "8f", 0.097, 0.186, 0.6975]], "relaxed_in": "r²SCAN", "starting_structure": "a calculated one from the Materials Project", "slab": {"atoms": 126, "thickness_A": 17.3, "surface_cell": {"a": 8.52, "b": 11.88, "gamma": 94.8}}}, "ground_state": {"method": "r²SCAN", "program": "dft", "energy_above_hull_meV_per_atom": 0, "magnetic_order": "none"}, "notes_on_the_results": {"notes": ["The band edges in HSE06 rest on its gap for the crystal, of 3.83 eV. Spin–orbit coupling, which is left out, may narrow this gap, as it does those of UO₃'s forms by 0.4 to 1.0 eV (Wei et al., 2025). Without it, HSE06's gaps for four of those are 0.3 to 1.3 eV wider than the measured ones.", "The cut breaks 15.9 Cs–O (3.06 to 3.33 Å) bonds per nm², besides 2.0 Cs–O (3.62 Å) contacts and 5.9 H···O (1.67 to 1.96 Å) hydrogen bonds, for the two new faces together.", "The values leave out spin–orbit coupling, which takes the crystal's gap from 1.93 to 1.56 eV, and can move both band edges."]}, "run_times": {"this_property": ["The learned potential PET-OMat, first guess at the structure, which DFT may not use (42 atoms): 16 s on 4 vCPUs (AMD EPYC).", "The learned potential PET-OMat, screening and relaxations of candidate slabs, 6 runs: from 2.5 min (at most 128 atoms, 1 face) to 18 min (at most 128 atoms, 13 faces) on 16 vCPUs, summing to 41 min.", "r²SCAN relaxation in a fixed cell, 8 runs (4 k-points, cell with vacuum): from 5.2 min (84 atoms, 9 steps) to 13 min (126 atoms, 8 steps) on 16 vCPUs (AMD EPYC), summing to 76 min.", "r²SCAN single point, 24 runs: from 8 s (42 atoms, 3×3×3 k-mesh) to 80 min (126 atoms, 49 k-points, cell with vacuum) on 16 vCPUs (AMD EPYC), summing to 4.0 h.", "r²SCAN single point (126 atoms, 9 k-points, cell with vacuum): 4.3 min on 32 vCPUs (Intel Xeon).", "r²SCAN single point with band energies, 5 runs: from 12 s (42 atoms, 18 k-points, bands at 1 k-point) to 7.3 min (126 atoms, 6 k-points, bands at 17 k-points, cell with vacuum) on 16 vCPUs (AMD EPYC), summing to 23 min.", "r²SCAN single point with band energies (42 atoms, 16 k-points, bands at 1 k-point): 36 s on 4 vCPUs (AMD EPYC).", "HSE06 single point, 4 runs: from 1.8 min (42 atoms, 16 k-points) to 40 min (84 atoms, 4 k-points, cell with vacuum) on 32 vCPUs (AMD EPYC), summing to 99 min.", "HSE06 single point (84 atoms, 4 k-points, cell with vacuum): 51 min on 16 vCPUs (AMD EPYC).", "Together these used 170 vCPU-hours.", "These runs were for 7 cuts of its faces together."]}}